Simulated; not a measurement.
{"formula": "YPtSb", "space_group": "F-43m", "property": "the band gap in LAK, TASK, mTASK or HLE17, semilocal stand-ins for a hybrid", "method": {"name": "a meta-GGA made for gaps, starting from the crystal as relaxed in r²SCAN", "program": "VASP 6.6.1", "settings": {"functional": "TASK"}, "run_in": "TASK", "in_general": "Each meta-GGA is self-consistent on the ground state's structure and magnetic order, without spin–orbit coupling. In our tests against measured gaps, mean errors for s–p semiconductors and wide-gap insulators were: TASK +0.1 and −0.5 eV, mTASK +0.4 and +0.5, LAK −0.2 and −2.4, HLE17 −0.3 and −1.7, and r²SCAN −0.6 and −2.5. All were low for oxides with empty d shells, and TASK averaged −0.7 in oxides and fluorides. VASP gives the levels, and our own scripts find the band edges. Any check in GPAW calls Libxc through a wrapper of our own for LAK and HLE17, and makes some of its PAW files afresh."}, "structure": {"cell": {"a": 6.585}, "sites": [["Y", "4a", 0, 0, 0], ["Pt", "4c", 0.25, 0.25, 0.25], ["Sb", "4b", 0.5, 0.5, 0.5]], "relaxed_in": "r²SCAN", "starting_structure": "a measured one from the Crystallography Open Database"}, "values": {"band_gap_in_TASK_in_eV": 0.49, "excess_of_the_least_direct_gap_over_the_band_gap_in_TASK_in_eV": 0}, "notes_on_the_results": {"notes": ["Band gap in TASK, by VASP, on the structure that r²SCAN gave: 0.49 eV, direct, at Γ.", "Band gap in r²SCAN itself, by our DFT code in the ground state: 0.46 eV, direct, at Γ."]}, "run_times": {"this_calculation": ["VASP, TASK ground state and band-edge search (3 atoms, 7×7×7 k-mesh): 70 s on 16 vCPUs (AMD EPYC)."]}}